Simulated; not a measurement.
{"formula": "NbV5Sn2", "space_group": "P-4m2", "property": "altermagnetism and spin splitting", "method": {"name": "r²SCAN", "program": "The DFT code and BoltzTraP2 26.3.1", "known_error": "Its classing of a given order agreed with a second analysis for all 137 antiferromagnets in our tests, and r²SCAN overstated the largest splitting by 40% in the one metal that we set against photoemission (Yang et al., arXiv:2405.12575)."}, "notes": ["The remaining notes are on the crystal's structure and ground state.", "r²SCAN can give a metal moments that are too large, or that the real one lacks, and can choose the wrong order."], "caution": "The crystal's structure or ground state is in some doubt; see the notes after the results.", "structure": {"cell": {"a": 5.049, "c": 5.081}, "sites": [["Nb", "1a", 0, 0, 0], ["V", "1d", 0, 0, 0.5], ["V", "4k", 0.2478, 0.5, 0.2374], ["Sn", "2g", 0, 0.5, 0.7344]], "relaxed_in": "r²SCAN", "starting_structure": "a calculated one from the Open Quantum Materials Database"}, "values": {"is_altermagnet": true, "largest_spin_moment_within_a_sphere_μB": 1.42, "wave_type": "d", "mean_splitting_in_the_top_1_eV_of_filled_states_eV": 0.025, "mean_splitting_in_the_bottom_1_eV_of_empty_states_eV": 0.035, "largest_spin_polarisation_of_a_current_percent": null, "is_clearly_below_other_sorts_of_order": false, "best_other_order_less_best_altermagnet_meV_per_magnetic_atom": -7.3}, "ground_state": {"method": "r²SCAN", "program": "dft", "energy_above_hull_meV_per_atom": 37, "magnetic_order": "antiferromagnetic", "kind_of_order_is_decided_in_this_method": false}, "notes_on_the_results": {"notes": ["In the calculated order, spins are opposed in all of the V2–V2 pairs at 2.50 Å and in all at 2.55 Å. An element's sites are numbered as they come in the structure. The real crystal's pattern can be another.", "It is an altermagnet, of d-wave type. No translation or inversion takes one spin's atoms to the other's, but a twofold rotation does. So the two spins' bands are split, with a sign that changes across two surfaces through Γ. Of the orders that were searched, the best that isn't an altermagnet lies within 4 meV per V of it, which is too close to rank. An order that alternates from cell to cell is no altermagnet. For each of the 7 distinct ways to double the cell, the one that is most like this order was also run, with no atom moved from this order's own relaxed structure. The lowest of those, which alternates across the (101) planes, lies 7.3 meV per V lower. The energy that is given for the best other order counts the lowest of the doubled cells too.", "The splittings leave out spin–orbit coupling, and are between each band and the same band of the other spin at its k-point. A mean splitting is over a mesh of 251 k-points that is skewed to keep off the planes where symmetry allows no splitting. The largest splitting found in the top 1 eV of the filled states is 0.17 eV, between −0.05 and +0.12 eV from the Fermi level. Bands are paired in order of energy, which understates a splitting where they cross. By BoltzTraP2, at 300 K and with one relaxation time for both spins, a current is polarised by 2% at most, which is less than the k-mesh resolves.", "The remaining notes are on the crystal's structure and ground state.", "The magnetic order is undecided, since the lowest states are too close to rank with confidence.", "In its magnetic order, a distortion strains the crystal by up to 0.4% and shifts atoms by up to 0.06 Å, which is averaged out in the structure that is given."]}, "run_times": {"this_property": ["r²SCAN single point with band energies (16 atoms, 350 k-points, bands at 125 k-points, spin-polarised): 89 s on 16 vCPUs (AMD EPYC).", "BoltzTraP2, band interpolation and Boltzmann transport for one spin (16 atoms, 16 bands, 228 irreducible k-points): 3 s on 16 vCPUs (AMD EPYC).", "r²SCAN single point, 8 runs (spin-polarised): from 47 s (16 atoms, 192 k-points) to 5.5 min (32 atoms, 96 k-points) on 16 vCPUs (AMD EPYC), summing to 24 min.", "Together these used 6.8 vCPU-hours."]}}